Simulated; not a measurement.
{"fragment": "Ni(cyclo[CCHCHCHCH])(CH2CHCH2)", "formula": "NiC8H9", "covered_by": "I*, 3 in the cell, or 3.2 a nm²", "face": "NiAl(110)", "about": "Part of a network of reactions for the thermal atomic layer deposition of NiAl on itself. The slab was cut from the crystal at rev-vdW-DF2's lattice (a = 2.881 Å), and is 6.2 Å thick, with its lowest 50% of atoms held and Al and Ni outermost. In rev-vdW-DF2 it had the lowest surface energy of 8 endings of 5 low-index faces that aren't polar, each in its smallest cell, at chemical potentials midway between those of the film's equilibria with its two neighbouring solids. In rev-vdW-DF2's tests of this slab with Cl, CO and an adatom, a finer k-mesh than the energies' moved an energy of adsorption by up to 0.02 eV (1.2%), a wider cell (where the site was the same) by 0.01 eV (1.1%), and more held layers by 0.04 eV (2.9%), where the percentages are of those energies' mean size.", "method": "Plane-wave PAW DFT in our DFT code. rev-vdW-DF2 made the structures and vibrations, from starts that learned potentials proposed, and r²SCAN+rVV10, optB88-vdW and RPBE are single points on those structures. optB88-vdW is close kin to rev-vdW-DF2, so their agreement shows little. RPBE has no dispersion, so it binds large fragments too weakly, to the slab and to each other. A star marks what is adsorbed. Energies are electronic, with no zero-point energy unless they say so. PET-MAD ran with D3 dispersion. The slab is Al32Ni32, with its lowest 32 atoms held, in a cell of 0.94 nm² by 25 Å, with a dipole correction. Its k-mesh is 2×2 shifted for structures and 3×3 for energies, which are extrapolated from a Gaussian smearing of 0.2 eV. Each energy had a search for lower electronic states. rev-vdW-DF2's also tested for a magnet, and the other methods have spin only where it found one. In a bond or a structure the slab's atoms are marked (s) and the layer's (l), and z is from the slab's highest atom under the layer alone. Atoms count as bonded within 1.22 times the sum of their covalent radii plus 0.1 Å, and hollows of different stacking aren't told apart. Wavenumbers are with the slab held still, so by the reduced mass the stretch of a bond to one of its atoms is too low, by up to about half where that atom is much the lighter. The layer is held still too, so the stretch of a heavy atom's bond to one of its light atoms can be several times too low. The layer's copies are spectators, and whatever the equation names is added to them. Every structure has that same count, which stay whole on the slab but are arranged anew, and its energy is taken against the layer alone, as its own search arranged it, which needn't be the lowest way. What is added can squeeze the spectators into the rest of a small cell, which can cost more than on a wide face at this coverage. Only a metal atom that is added, bare or in a complex, may bond to spectators, and not if one of its ligands is their like. Any other bond to one counts as another species, and so as another step. Whether such a layer would form, or last at a process's temperature, isn't tested here.", "the_layer_alone_in_rev-vdW-DF2": {"copies_by_their_bonds": {"I to 2 Al and 2 Ni": 3}}, "known_errors": ["Against 9 binding energies of H, O and small molecules on Ru, Rh and Ir, derived from measurements, the mean absolute error was 0.33 eV (29% of the mean size) in rev-vdW-DF2, 0.49 (43%) in r²SCAN+rVV10, 0.33 (29%) in optB88-vdW and 0.29 (25%) in RPBE. In rev-vdW-DF2, all of them were too strong. RPBE's error is mostly that of NH₃ and two alkanes, which it binds too weakly or not at all. In rev-vdW-DF2, 7 differences between them of over 0.2 eV (0.61 on average) were 25% off, and 100% had the right sign. So rev-vdW-DF2 missed our pass mark (0.2 eV and 25%, with differences under 50% off and 85% right in sign). Trends between faces are barely tested. No measured case had a halogen, a precursor or a large ligand, or was on Mo or a compound.", "In all 26 whole reactions that were checked against tabulated enthalpies (of metal halides, carbonyls and RuO₄), all four methods put the way from the gaseous precursor to the film too far uphill, by a mean 1.6 to 1.9 eV a molecule (47% to 57% of the mean size). Their spread doesn't show this error, and how it's shared among the steps is unknown.", "That check is of clean faces. Among spectators only two values were checked, water's binding among O on Ru and CO's barrier to burning among O on Rh (with 0.44 of a layer, against the measured 0.5), and the mean absolute error was 0.18 eV (20% of the mean size) in rev-vdW-DF2, 0.33 (37%) in r²SCAN+rVV10, 0.18 (21%) in optB88-vdW and 0.27 (30%) in RPBE. These are too few for a pass.", "A lower arrangement may exist. A fragment that is no step's reactant has seldom had such a start.", "Of 161 random states and tops on covered faces, a search twice as long from another seed found one lower by over 0.1 eV for 29 (18%), by 1.12 eV at most, and only a higher one for 25. It found one for 1 of the 2 that had none.", "In 14 random cases with no spin in the narrower cells, VASP's r²SCAN+rVV10 gave the saddles' heights over their two ends within 0.008 eV of this program's on average (1.0% of their mean size), and 0.04 eV at worst."], "search": "The learned potential PET-MAD relaxed 56 starts, and then 32 changes to the lowest. Some were set aside, as it bonded to a spectator (5 starts); it broke up (2 starts). Another learned potential relaxed the lowest again. DFT relaxed 5 of the proposed structures.", "reaction": "Ni(solid) + 8 CH4(g) → Ni(cyclo[CCHCHCHCH])(CH2CHCH2)* + 11.5 H2(g)", "its_energy_eV": {"covered": {"rev-vdW-DF2": 8.93, "r²SCAN+rVV10": 9.93, "optB88-vdW": 8.88, "RPBE": 11.97, "range": "3.09 eV, 31% of their mean size (1.05 eV without RPBE)", "signs": "agree"}, "clean": {"rev-vdW-DF2": 8.69, "r²SCAN+rVV10": 9.64, "optB88-vdW": 8.71, "RPBE": 11.13}}, "rise_from_the_clean_face_eV": {"rev-vdW-DF2": 0.24, "r²SCAN+rVV10": 0.29, "optB88-vdW": 0.17, "RPBE": 0.84, "range": "0.67 eV, 174% of their mean size (0.12 eV without RPBE)", "signs": "agree"}, "in_rev-vdW-DF2": {"bonded": "Ni to 1 Al and 2 Ni; C to 1 Ni (×3); C to 1 Al; C to 1 Al and 1 Ni", "bonded_on_the_clean_face": "Ni to 2 Al and 2 Ni; C to 1 Ni (×3); C to 1 Al", "bonds_to_the_slab_Å": {"Ni1–Al(s)": [2.51], "Ni1–Ni(s)": [2.53, 2.55], "C10–Ni(s)": [2.03], "C11–Al(s)": [2.12], "C13–Ni(s)": [2.23], "C15–Ni(s)": [2.15], "C17–Al(s)": [2.25], "C17–Ni(s)": [2.27]}, "own_bonds_Å": {"Ni1–C2": 2.12, "Ni1–C5": 2.01, "C2–C5": 1.41, "Ni1–C7": 2.02, "C5–C7": 1.41, "Ni1–C10": 1.87, "C10–C11": 1.46, "C11–C13": 1.46, "C13–C15": 1.42, "C10–C17": 1.47, "C15–C17": 1.48}, "bader_charge_e": -1.25, "bader_charges_e": {"Ni1": 0.16, "C2": -0.16, "C5": -0.08, "C7": -0.12, "C10": -0.27, "C11": -0.45, "C13": -0.14, "C15": -0.19, "C17": -0.42}, "work_function_eV": {"the_layer_alone": 4.39, "with_it": 4.12}, "to_the_nearest_spectators_Å": ["H6–I(l) 2.88", "H16–I(l) 2.94", "H3–I(l) 2.97"], "structure_Å": "Ni1 0.00 0.00 1.97; C2 0.80 1.74 2.86; H3 -0.11 2.35 2.90; H4 1.70 2.28 2.56; C5 0.92 0.59 3.66; H6 1.90 0.15 3.83; C7 -0.23 -0.19 3.96; H8 -0.11 -1.15 4.45; H9 -1.20 0.30 4.09; C10 -1.10 -1.51 1.85; C11 -0.89 -2.94 2.01; H12 -0.01 -3.36 2.52; C13 -2.19 -3.60 2.04; H14 -2.36 -4.60 2.44; C15 -3.22 -2.62 1.93; H16 -4.21 -2.73 2.36; C17 -2.55 -1.30 1.80; H18 -2.98 -0.41 2.28; Al(s) 1.22 -0.96 -0.01; Ni(s) -1.30 -0.82 -0.04; Ni(s) 0.36 1.39 -0.14; Al(s) -0.43 -3.37 -0.01; Ni(s) -3.08 -3.53 -0.02; Al(s) -3.74 -1.04 -0.09; I(l) 4.19 0.22 2.08; I(l) -6.98 -3.72 2.32; I(l) -2.98 2.86 2.36"}, "doubts": ["Some of these results are doubtful; see the notes after them."], "notes_on_the_results": {"doubts": ["Ni(cyclo[CCHCHCHCH])(CH2CHCH2)* has a ring that lies on the surface, and holds its Ni by only one carbon, so it's well on the way to splitting.", "Ni(cyclo[CCHCHCHCH])(CH2CHCH2)* on the clean face has a ring that lies on the slab, and holds its Ni by only one carbon, so it's well on the way to splitting."]}, "run_times": ["a search for a fragment's layers with the learned potential PET-MAD (74 atoms): 964 s on 16 vCPUs (AMD EPYC).", "anneals by molecular dynamics, and relaxations with a learned potential, and not DFT (67 atoms): 43 s on one shared H100.", "relaxations with a learned potential, and not DFT, 2 runs (67 to 85 atoms): 1 to 2 s each on one shared H100.", "rev-vdW-DF2 relaxation of a slab in our DFT code, 10 runs (67 to 85 atoms): 32 to 227 s each on 16 vCPUs (AMD EPYC, Intel Xeon).", "rev-vdW-DF2 single point on a slab in our DFT code, with a search for lower electronic states, 5 runs (67 to 85 atoms): 55 to 505 s each on 16 vCPUs (AMD EPYC, Intel Xeon).", "a search for a fragment's poses with the learned potential PET-MAD (82 atoms): 738 s on 16 vCPUs (AMD EPYC).", "a search for a fragment's poses among spectators with the learned potential PET-MAD (85 atoms): 273 s on 16 vCPUs (AMD EPYC).", "r²SCAN+rVV10 single point on a slab in our DFT code, with a search for lower electronic states, 2 runs (67 to 85 atoms): 97 to 115 s each on 16 vCPUs (AMD EPYC).", "optB88-vdW single point on a slab in our DFT code, with a search for lower electronic states, 2 runs (67 to 85 atoms): 58 to 78 s each on 16 vCPUs (Intel Xeon).", "RPBE single point on a slab in our DFT code, with a search for lower electronic states, 2 runs (67 to 85 atoms): 25 to 55 s each on 16 vCPUs (AMD EPYC, Intel Xeon).", "rev-vdW-DF2 force constants of an adsorbate by finite differences in our DFT code, 3 runs (85 atoms): 326 to 962 s each on 16 vCPUs (AMD EPYC, Intel Xeon)."]}